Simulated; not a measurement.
{"series": "Crystals of M2(C5H4Me)2(CO)4 (C5H4Me is Cc1cc[cH-]c1)", "what_changes": "the metal M, or the crystal's form", "about": "These values are gathered from the members' own records, and the series may have further members that aren't given here. A pair of members is compared in the methods that have both. The methods disagree on it if two put it in opposite orders, each by more than any stated margin, and it's otherwise too close to tell if one is within that margin. Signs are counted likewise. A percentage is null where the mean size is within the margin. Agreement between methods doesn't show that they're right.", "quantities": [{"quantity": "the static energy of sublimation, in kJ/mol", "methods_and_checks": ["Plane-wave PAW DFT in VASP 6.6.1, at 520 eV, without spin–orbit coupling. rev-vdW-DF2 relaxed the crystal, with its cell and in its starting symmetry unless a mode at Γ proved clearly unstable, and the free molecule. r²SCAN-D4, r²SCAN+rVV10 and, in all but the dearest crystals, PBE0-D4 are single points on those structures. The compound is taken to stay this crystal and to evaporate whole: melting, other crystal forms, the loss of a ligand and decomposition weren't calculated, so a value doesn't show that it can be sublimed. In a check against measurements, rev-vdW-DF2 met our marks for enthalpies and temperatures, but missed our mark for changes between like compounds. They're mostly halides, carbonyls, cyclopentadienyls and β-diketonates, with no amide or alkoxide. Some vibrations, single points and gases' shapes were redone after its first scores. On 69 measured crystals the enthalpy's mean error was 13% in rev-vdW-DF2, 13% in r²SCAN-D4, 19% in r²SCAN+rVV10 and 11% in PBE0-D4, with biases of +8%, +3%, +17% and +3%. Part of that is the measurements', as two of one compound differ by 13% on average, in the 39 that have several. In rev-vdW-DF2 the change between 92 like pairs was off by 14 kJ/mol (81% of its mean size), with the right sign in 40 of the 53 changes of 10 kJ/mol or more. On 29, the kelvins at which a measured pressure is reached were off by 8%, 12%, 8% and 12%, in that order of methods, and the pressures by a mean 1.0, 1.6, 1.0 and 1.7 powers of ten. For the 16 metal-organics, hypothetical packings included, log10 of the calculated pressure over the measured one averaged +1.2, +1.9, +0.1 and +2.4, and 9 M(acac)3's entropies of sublimation were 12 to 20% too high, which r²SCAN+rVV10's high enthalpies offset. Hypothetical packings were off by 24% in 25 enthalpies and 15% in 6 temperatures, in rev-vdW-DF2. The worst temperature, ZrBr4's, was off by -44%."], "members": [{"member": "Ru2(C5H4Me)2(CO)4 in P2_1/c, COD 7012388", "rev-vdW-DF2": 133.5, "r²SCAN-D4": 122.4, "r²SCAN+rVV10": 141.1, "PBE0-D4": 121.7}, {"member": "Os2(C5H4Me)2(CO)4 in P2_1/c, hypothetical, packed as its analogue in COD 7012388", "rev-vdW-DF2": 144.5, "r²SCAN-D4": 134.6, "r²SCAN+rVV10": 152.6, "PBE0-D4": 137.0}], "agreement": {"margin": 2.0, "all methods": {"on_each_member's_sign": {"agree": 2, "disagree": 0}, "on_each_pair's_order": {"agree": 1, "disagree": 0}}, "r²SCAN-D4 against rev-vdW-DF2": {"on_each_member's_sign": {"agree": 2, "disagree": 0}, "on_each_pair's_order": {"agree": 1, "disagree": 0}, "mean_difference": -10.5, "mean_absolute_difference_as_percent_of_the_mean_size": 7.6, "mean_absolute_difference_in_changes_between_members_as_percent_of_their_mean_size": 10.9}, "r²SCAN+rVV10 against rev-vdW-DF2": {"on_each_member's_sign": {"agree": 2, "disagree": 0}, "on_each_pair's_order": {"agree": 1, "disagree": 0}, "mean_difference": 7.85, "mean_absolute_difference_as_percent_of_the_mean_size": 5.6, "mean_absolute_difference_in_changes_between_members_as_percent_of_their_mean_size": 4.5}, "PBE0-D4 against rev-vdW-DF2": {"on_each_member's_sign": {"agree": 2, "disagree": 0}, "on_each_pair's_order": {"agree": 1, "disagree": 0}, "mean_difference": -9.65, "mean_absolute_difference_as_percent_of_the_mean_size": 6.9, "mean_absolute_difference_in_changes_between_members_as_percent_of_their_mean_size": 39.1}}}]}